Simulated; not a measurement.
{"material": "amorphous Sb₁₈Se₅₁Te₃₁", "nominal_atomic_percent": {"Sb": 18.0, "Se": 51.0, "Te": 31.0}, "how_its_cells_were_made": "A learned potential (a NEP) cooled 6 melts of about 100 atoms (starting temperature 1200 K) at 0.7 K/ps, under 0.3 GPa, and another, PET-MAD, annealed them. VASP, in r²SCAN+rVV10 without spin, then relaxed each glass's atoms and volume at 0 K. The melts were cooled under a load, which was chosen to bring six trial glasses near their measured densities. So fast a quench leaves more disorder than a real glass has, and the composition may really crystallise or unmix.", "cell": "Number 5 of 6. One cell's values scatter about the glass's.", "atoms_in_the_cell": {"Sb": 18, "Se": 51, "Te": 31}, "structure": {"method": "A learned potential's quench, last relaxed in r²SCAN+rVV10 by our DFT code.", "cubic_cell_side_angstrom": 14.714, "positions_angstrom": {"Sb": [[0.97, 5.46, 12.14], [2.99, 4.83, 0.75], [12.85, 8.76, 7.94], [1.27, 7.47, 3.7], [13.35, 1.54, 12.32], [1.4, 8.57, 10.05], [4.94, 4.56, 12.21], [6.13, 0.88, 2.78], [8.24, 12.59, 14.33], [9.47, 4.3, 7.5], [6.0, 10.12, 9.7], [9.8, 1.64, 3.96], [14.01, 12.51, 13.78], [0.56, 4.45, 6.51], [4.44, 5.66, 5.29], [4.19, 9.48, 5.62], [12.75, 5.44, 9.98], [3.87, 10.41, 12.85]], "Se": [[9.2, 3.44, 0.21], [6.06, 7.72, 5.93], [5.27, 12.05, 11.37], [9.71, 6.83, 10.15], [10.0, 6.31, 0.5], [1.79, 12.59, 14.53], [2.09, 12.14, 5.31], [5.35, 3.16, 0.39], [1.94, 3.41, 13.4], [14.47, 5.37, 4.17], [11.49, 12.26, 8.88], [7.19, 5.96, 12.74], [4.81, 8.5, 11.33], [3.96, 10.46, 8.04], [12.99, 8.71, 5.29], [5.97, 11.29, 4.47], [9.34, 11.77, 1.75], [0.51, 14.11, 4.8], [0.18, 3.93, 10.13], [7.62, 13.78, 6.9], [2.67, 1.09, 1.76], [4.17, 6.5, 13.81], [10.93, 5.25, 4.22], [1.51, 10.62, 11.66], [3.95, 5.75, 10.03], [2.24, 11.67, 2.99], [5.6, 3.48, 7.32], [8.18, 14.3, 3.72], [13.7, 7.9, 10.86], [8.4, 1.17, 0.13], [3.77, 6.87, 3.02], [7.24, 13.42, 9.2], [6.89, 10.35, 13.78], [13.35, 9.06, 14.11], [13.18, 5.45, 13.11], [9.41, 9.17, 4.2], [4.52, 0.4, 4.81], [1.37, 0.07, 11.46], [0.49, 9.86, 7.99], [7.16, 4.17, 3.53], [11.5, 3.13, 8.66], [13.02, 6.19, 7.47], [12.8, 3.37, 14.11], [13.46, 1.17, 3.82], [2.49, 3.1, 5.07], [11.54, 14.47, 4.44], [0.69, 6.5, 1.09], [12.99, 12.26, 1.45], [14.48, 13.45, 10.39], [13.38, 0.23, 14.56], [8.68, 2.14, 6.27]], "Te": [[13.98, 0.28, 8.28], [5.53, 0.7, 9.71], [10.48, 11.82, 12.67], [10.09, 11.38, 5.21], [9.73, 9.19, 1.37], [9.39, 11.02, 9.66], [12.92, 11.2, 5.02], [5.36, 13.37, 1.16], [2.31, 7.03, 6.59], [4.65, 0.08, 13.64], [5.2, 13.05, 6.1], [1.21, 8.46, 14.2], [9.21, 4.81, 11.66], [2.11, 0.42, 7.52], [6.87, 9.02, 1.2], [7.36, 3.57, 9.38], [1.22, 2.89, 2.85], [10.65, 0.67, 11.65], [10.34, 9.14, 13.22], [12.03, 5.99, 1.94], [8.61, 6.19, 4.32], [10.95, 0.11, 8.98], [7.61, 7.21, 8.6], [13.0, 9.71, 1.86], [12.92, 2.51, 6.14], [9.09, 9.32, 7.29], [0.97, 13.72, 2.17], [3.47, 3.56, 8.77], [3.13, 13.82, 9.71], [7.12, 0.95, 12.55], [7.11, 4.85, 0.96]]}}, "density": {"method": "The volume that VASP's r²SCAN+rVV10 gave after the learned potential's quench.", "known_error": "It was about 4% under the measured density in 32 chalcogenide glasses and films.", "g_per_cm3": 5.3}, "thermal_conductivity": {"method": "Calculated by the harmonic theory of Allen and Feldman, in r²SCAN+rVV10 without spin, by our plane-wave PAW DFT code. That relaxed the cell's atoms again at its volume, to 0.003 eV/Å, and found its force constants by perturbation theory, at 300 eV and Γ. They were interpolated to 4×4×4 wavevectors. The long-ranged forces of the Born charges are left out in this cell, and the levels there are smeared by 0.05 eV. A mode's diffusivity sums its couplings to the others by the heat flux, and we gave that sum's delta function a Gaussian's standard deviation of 0.3 meV, which is four spacings of the lower half of the modes. The modes have Bose–Einstein statistics, and the structure is frozen at every temperature. Anharmonicity, the long free paths of sound waves, any electrons' heat and a film's interfaces are left out.", "known_error": "It usually reads low, and it failed its check on changes. For about 35 chalcogenide glasses and films at room temperature, it gave a median of about 0.75 of the measured value, and 0.6 to 1.15 for eight in ten. Most bulk selenides read about 0.7, as did Ge₂Sb₂Te₅, the best-measured film, while one laboratory's films and two Te-rich glasses mostly read high. It followed the changes among bulk Ge–Ga–Se glasses, but among like tellurides it did worse than assuming none. Other temperatures are unchecked, and many such glasses soften or crystallise below 600 K.", "cautions": ["Some of these results are doubtful; see the notes after them."], "at_300_k_w_per_m_k": 0.163, "along_x_y_and_z_at_300_k_w_per_m_k": [0.157, 0.17, 0.164], "by_temperature_w_per_m_k": {"100 K": 0.151, "150 K": 0.158, "200 K": 0.161, "250 K": 0.163, "300 K": 0.163, "400 K": 0.164, "500 K": 0.165, "600 K": 0.165}, "notes_on_the_results": {"cautions": ["In this cell, some interpolated modes away from Γ are imaginary, and are left out.", "Its response to a field was very uneven, or off by over 10% by the program's estimate, so it was run again without the field."]}}, "run_times": ["r²SCAN+rVV10 relaxation, perturbation theory with a field and Allen–Feldman sums in our DFT code (100 atoms): 1,351 s on 16 vCPUs (AMD EPYC).", "r²SCAN+rVV10 relaxation, perturbation theory and Allen–Feldman sums in our DFT code (100 atoms): 1,044 s on 16 vCPUs (AMD EPYC)."]}